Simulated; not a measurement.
{"material": "amorphous Ba₂La₂O₅ on GaN", "family": "amorphous insulators on GaN and silicon carbide", "design": {"channel": "GaN", "host": "Ba", "guest": "La", "share": 0.5, "nitrogen": 0}, "what": "one periodic stack of amorphous Ba₂La₂O₅ and GaN(0001), with two interfaces", "formula": "Ba20Ga120La20H18N120O59", "method": "Quenched from the melt with the learned potential PET-MAD, and partly relaxed in r²SCAN with the channel's inner planes held. The barriers use this stack's line-up, HSE06 edges for the channel, and dielectric-dependent PBE0 edges for the vibrating glass. The channel is two mirrored halves, whose backs are capped with hydrogen and face each other across a gap.", "check_against_measurements": {"summary": "Barriers for holes were compared with 18 photoemission values from three groups, mostly of simple oxides on GaN. A change of insulator within one group's values was 0.63 eV off, against 1.03 eV for predicting no change, but among the metal oxides alone it was hardly better than predicting no change. Barriers for electrons failed the same check (1.6 eV off, no better than no change), and oxynitrides, the interface's own dipole and the other properties are unchecked.", "properties": {"barrier for holes": {"bar": "missed, with an error in a change of 0.63 eV, where 0.5 was allowed and predicting no change gives 1.03", "least_change_taken_as_resolved": "0.65 eV"}}, "failed": {"barrier for electrons": "an error in a change of 1.63 eV, against a bar of 0.50 and 1.60 for predicting no change"}}, "known_limit": "Against 12 measured cases on GaN and SiC, ten of this method's conduction edges were within about 0.8 eV, as often high as low. MgO's was about 3 eV too low, and that of an oxide of Al and Ti 1.5 eV too high. So a change in the barrier for electrons between insulators was no better than predicting none.", "caveats": ["By our own rule, a cell is partly crystallised if its cations' strongest Bragg peak is over half a perfect crystal's. Glassy ones have 0.15 to 0.4 of it, and some lie between.", "The hybrid's gaps of these glasses can miss those of real films by about 2 eV either way. Silica's is 9.9 eV against a measured 8.9 (Afanas'ev and Stesmans, 2000), and MgO's barriers on GaN are 2.3 eV for holes and 0.1 for electrons, against a measured 1.2 and 2.8 (Supardan and colleagues, 2019)."], "against_photoemission": "This very pair wasn't compared. In the check's La₂O₃ on GaN, the barrier for holes is 0.97 eV below one group's measured value. This design may miss by another amount.", "quench_ps": 13.8, "partly_crystallised": false, "strongest_bragg_peak_of_the_cations": 0.231, "barriers_ev": {"electrons": 1.676, "holes": -0.585}, "r2scan_gap_at_one_k_point_ev": 1.139, "largest_force_left_ev_angstrom": 0.105, "structure_from_learned_potential": {"lattice_angstrom": [[9.567, 5.524, 0.0], [-9.567, 5.524, 0.0], [0.0, 0.0, 50.524]], "sites_fractional": [["Ga", 0.0068, 0.508, 0.5569], ["Ga", 0.1649, 0.8326, 0.5562], ["Ga", 0.9861, 0.9835, 0.5519], ["Ga", 0.1639, 0.328, 0.5581], ["Ga", 0.3412, 0.6644, 0.5592], ["Ga", 0.3369, 0.1646, 0.5575], ["Ga", 0.5073, 0.501, 0.5574], ["Ga", 0.6872, 0.836, 0.5524], ["Ga", 0.501, 0.9992, 0.5486], ["Ga", 0.6667, 0.3398, 0.5482], ["Ga", 0.8321, 0.6859, 0.5516], ["Ga", 0.833, 0.1673, 0.558], ["N", 0.1768, 0.6703, 0.544], ["N", 0.334, 0.9979, 0.5425], ["N", 0.1625, 0.1574, 0.5448], ["N", 0.3347, 0.4952, 0.5447], ["N", 0.5113, 0.8353, 0.5445], ["N", 0.4969, 0.3319, 0.542], ["N", 0.6596, 0.6626, 0.5396], ["N", 0.836, 0.0112, 0.5405], ["N", 0.6682, 0.171, 0.543], ["N", 0.8353, 0.5104, 0.5442], ["N", 0.0056, 0.8318, 0.5391], ["N", 0.9983, 0.3352, 0.5443], ["Ga", 0.1688, 0.6675, 0.505], ["Ga", 0.3309, 0.9998, 0.5035], ["Ga", 0.1665, 0.1665, 0.5049], ["Ga", 0.3332, 0.4992, 0.5054], ["Ga", 0.5001, 0.8304, 0.5037], ["Ga", 0.4971, 0.3335, 0.5032], ["Ga", 0.6646, 0.6648, 0.5021], ["Ga", 0.8339, 0.0023, 0.5026], ["Ga", 0.6689, 0.167, 0.5026], ["Ga", 0.8365, 0.5033, 0.5034], ["Ga", 0.0017, 0.8336, 0.5018], ["Ga", 0.0006, 0.3335, 0.5051], ["N", 0.0, 0.5, 0.4913], ["N", 0.1667, 0.8333, 0.4913], ["N", 0.0, 0.0, 0.4913], ["N", 0.1667, 0.3333, 0.4913], ["N", 0.3333, 0.6667, 0.4913], ["N", 0.3333, 0.1667, 0.4913], ["N", 0.5, 0.5, 0.4913], ["N", 0.6667, 0.8333, 0.4913], ["N", 0.5, 0.0, 0.4913], ["N", 0.6667, 0.3333, 0.4913], ["N", 0.8333, 0.6667, 0.4913], ["N", 0.8333, 0.1667, 0.4913], ["Ga", 0.0, 0.5, 0.4525], ["Ga", 0.1667, 0.8333, 0.4525], ["Ga", 0.0, 0.0, 0.4525], ["Ga", 0.1667, 0.3333, 0.4525], ["Ga", 0.3333, 0.6667, 0.4525], ["Ga", 0.3333, 0.1667, 0.4525], ["Ga", 0.5, 0.5, 0.4525], ["Ga", 0.6667, 0.8333, 0.4525], ["Ga", 0.5, 0.0, 0.4525], ["Ga", 0.6667, 0.3333, 0.4525], ["Ga", 0.8333, 0.6667, 0.4525], ["Ga", 0.8333, 0.1667, 0.4525], ["N", 0.1667, 0.6667, 0.4399], ["N", 0.3333, 1.0, 0.4399], ["N", 0.1667, 0.1667, 0.4399], ["N", 0.3333, 0.5, 0.4399], ["N", 0.5, 0.8333, 0.4399], ["N", 0.5, 0.3333, 0.4399], ["N", 0.6667, 0.6667, 0.4399], ["N", 0.8333, 1.0, 0.4399], ["N", 0.6667, 0.1667, 0.4399], ["N", 0.8333, 0.5, 0.4399], ["N", 0.0, 0.8333, 0.4399], ["N", 1.0, 0.3333, 0.4399], ["Ga", 0.1667, 0.6667, 0.4011], ["Ga", 0.3333, 1.0, 0.4011], ["Ga", 0.1667, 0.1667, 0.4011], ["Ga", 0.3333, 0.5, 0.4011], ["Ga", 0.5, 0.8333, 0.4011], ["Ga", 0.5, 0.3333, 0.4011], ["Ga", 0.6667, 0.6667, 0.4011], ["Ga", 0.8333, 1.0, 0.4011], ["Ga", 0.6667, 0.1667, 0.4011], ["Ga", 0.8333, 0.5, 0.4011], ["Ga", 0.0, 0.8333, 0.4011], ["Ga", 1.0, 0.3333, 0.4011], ["N", 0.0, 0.5, 0.3885], ["N", 0.1667, 0.8333, 0.3885], ["N", 0.0, 0.0, 0.3885], ["N", 0.1667, 0.3333, 0.3885], ["N", 0.3333, 0.6667, 0.3885], ["N", 0.3333, 0.1667, 0.3885], ["N", 0.5, 0.5, 0.3885], ["N", 0.6667, 0.8333, 0.3885], ["N", 0.5, 0.0, 0.3885], ["N", 0.6667, 0.3333, 0.3885], ["N", 0.8333, 0.6667, 0.3885], ["N", 0.8333, 0.1667, 0.3885], ["Ga", 0.0, 0.5, 0.3497], ["Ga", 0.1667, 0.8333, 0.3497], ["Ga", 0.0, 0.0, 0.3497], ["Ga", 0.1667, 0.3333, 0.3497], ["Ga", 0.3333, 0.6667, 0.3497], ["Ga", 0.3333, 0.1667, 0.3497], ["Ga", 0.5, 0.5, 0.3497], ["Ga", 0.6667, 0.8333, 0.3497], ["Ga", 0.5, 0.0, 0.3497], ["Ga", 0.6667, 0.3333, 0.3497], ["Ga", 0.8333, 0.6667, 0.3497], ["Ga", 0.8333, 0.1667, 0.3497], ["N", 0.1667, 0.6667, 0.337], ["N", 0.3333, 1.0, 0.337], ["N", 0.1667, 0.1667, 0.337], ["N", 0.3333, 0.5, 0.337], ["N", 0.5, 0.8333, 0.337], ["N", 0.5, 0.3333, 0.337], ["N", 0.6667, 0.6667, 0.337], ["N", 0.8333, 1.0, 0.337], ["N", 0.6667, 0.1667, 0.337], ["N", 0.8333, 0.5, 0.337], ["N", 0.0, 0.8333, 0.337], ["N", 1.0, 0.3333, 0.337], ["H", 0.3333, 1.0, 0.3169], ["H", 0.1667, 0.1667, 0.3169], ["H", 0.3333, 0.5, 0.3169], ["H", 0.5, 0.8333, 0.3169], ["H", 0.6667, 0.6667, 0.3169], ["H", 0.6667, 0.1667, 0.3169], ["H", 0.8333, 0.5, 0.3169], ["H", 0.0, 0.8333, 0.3169], ["H", 1.0, 0.3333, 0.3169], ["Ga", 0.007, 0.5083, 0.9994], ["Ga", 0.18, 0.8367, 0.998], ["Ga", 0.0029, 0.9957, 0.9968], ["Ga", 0.1649, 0.3405, 0.9962], ["Ga", 0.3565, 0.6748, 0.0036], ["Ga", 0.3316, 0.1766, 0.9991], ["Ga", 0.5006, 0.5002, 0.0083], ["Ga", 0.6469, 0.8203, 0.0024], ["Ga", 0.5025, 0.0084, 0.0102], ["Ga", 0.671, 0.3337, 0.9974], ["Ga", 0.8296, 0.6672, 0.9988], ["Ga", 0.8333, 0.1623, 0.9976], ["N", 0.1814, 0.671, 0.0121], ["N", 0.3344, 0.0094, 0.0129], ["N", 0.1616, 0.1702, 0.0111], ["N", 0.3324, 0.4975, 0.014], ["N", 0.5026, 0.8448, 0.0177], ["N", 0.5052, 0.3347, 0.0128], ["N", 0.667, 0.6671, 0.0146], ["N", 0.8275, 0.9894, 0.0101], ["N", 0.6733, 0.1719, 0.013], ["N", 0.8341, 0.5019, 0.0115], ["N", 0.0061, 0.8302, 0.0108], ["N", 0.9972, 0.3338, 0.0112], ["Ga", 0.1675, 0.6673, 0.0512], ["Ga", 0.3298, 0.0004, 0.0524], ["Ga", 0.165, 0.1674, 0.0502], ["Ga", 0.3303, 0.498, 0.0528], ["Ga", 0.5004, 0.8331, 0.0551], ["Ga", 0.5009, 0.331, 0.0521], ["Ga", 0.6692, 0.6682, 0.0532], ["Ga", 0.8339, 0.9996, 0.0502], ["Ga", 0.6715, 0.1709, 0.0523], ["Ga", 0.8336, 0.5005, 0.0505], ["Ga", 0.0008, 0.8333, 0.0502], ["Ga", 0.0001, 0.3336, 0.0503], ["N", 0.0, 0.5, 0.0641], ["N", 0.1667, 0.8333, 0.0641], ["N", 0.0, 0.0, 0.0641], ["N", 0.1667, 0.3333, 0.0641], ["N", 0.3333, 0.6667, 0.0641], ["N", 0.3333, 0.1667, 0.0641], ["N", 0.5, 0.5, 0.0641], ["N", 0.6667, 0.8333, 0.0641], ["N", 0.5, 0.0, 0.0641], ["N", 0.6667, 0.3333, 0.0641], ["N", 0.8333, 0.6667, 0.0641], ["N", 0.8333, 0.1667, 0.0641], ["Ga", 0.0, 0.5, 0.1028], ["Ga", 0.1667, 0.8333, 0.1028], ["Ga", 0.0, 0.0, 0.1028], ["Ga", 0.1667, 0.3333, 0.1028], ["Ga", 0.3333, 0.6667, 0.1028], ["Ga", 0.3333, 0.1667, 0.1028], ["Ga", 0.5, 0.5, 0.1028], ["Ga", 0.6667, 0.8333, 0.1028], ["Ga", 0.5, 0.0, 0.1028], ["Ga", 0.6667, 0.3333, 0.1028], ["Ga", 0.8333, 0.6667, 0.1028], ["Ga", 0.8333, 0.1667, 0.1028], ["N", 0.1667, 0.6667, 0.1155], ["N", 0.3333, 1.0, 0.1155], ["N", 0.1667, 0.1667, 0.1155], ["N", 0.3333, 0.5, 0.1155], ["N", 0.5, 0.8333, 0.1155], ["N", 0.5, 0.3333, 0.1155], ["N", 0.6667, 0.6667, 0.1155], ["N", 0.8333, 1.0, 0.1155], ["N", 0.6667, 0.1667, 0.1155], ["N", 0.8333, 0.5, 0.1155], ["N", 0.0, 0.8333, 0.1155], ["N", 1.0, 0.3333, 0.1155], ["Ga", 0.1667, 0.6667, 0.1542], ["Ga", 0.3333, 1.0, 0.1542], ["Ga", 0.1667, 0.1667, 0.1542], ["Ga", 0.3333, 0.5, 0.1542], ["Ga", 0.5, 0.8333, 0.1542], ["Ga", 0.5, 0.3333, 0.1542], ["Ga", 0.6667, 0.6667, 0.1542], ["Ga", 0.8333, 1.0, 0.1542], ["Ga", 0.6667, 0.1667, 0.1542], ["Ga", 0.8333, 0.5, 0.1542], ["Ga", 0.0, 0.8333, 0.1542], ["Ga", 1.0, 0.3333, 0.1542], ["N", 0.0, 0.5, 0.1669], ["N", 0.1667, 0.8333, 0.1669], ["N", 0.0, 0.0, 0.1669], ["N", 0.1667, 0.3333, 0.1669], ["N", 0.3333, 0.6667, 0.1669], ["N", 0.3333, 0.1667, 0.1669], ["N", 0.5, 0.5, 0.1669], ["N", 0.6667, 0.8333, 0.1669], ["N", 0.5, 0.0, 0.1669], ["N", 0.6667, 0.3333, 0.1669], ["N", 0.8333, 0.6667, 0.1669], ["N", 0.8333, 0.1667, 0.1669], ["Ga", 0.0, 0.5, 0.2056], ["Ga", 0.1667, 0.8333, 0.2056], ["Ga", 0.0, 0.0, 0.2056], ["Ga", 0.1667, 0.3333, 0.2056], ["Ga", 0.3333, 0.6667, 0.2056], ["Ga", 0.3333, 0.1667, 0.2056], ["Ga", 0.5, 0.5, 0.2056], ["Ga", 0.6667, 0.8333, 0.2056], ["Ga", 0.5, 0.0, 0.2056], ["Ga", 0.6667, 0.3333, 0.2056], ["Ga", 0.8333, 0.6667, 0.2056], ["Ga", 0.8333, 0.1667, 0.2056], ["N", 0.1667, 0.6667, 0.2183], ["N", 0.3333, 1.0, 0.2183], ["N", 0.1667, 0.1667, 0.2183], ["N", 0.3333, 0.5, 0.2183], ["N", 0.5, 0.8333, 0.2183], ["N", 0.5, 0.3333, 0.2183], ["N", 0.6667, 0.6667, 0.2183], ["N", 0.8333, 1.0, 0.2183], ["N", 0.6667, 0.1667, 0.2183], ["N", 0.8333, 0.5, 0.2183], ["N", 0.0, 0.8333, 0.2183], ["N", 1.0, 0.3333, 0.2183], ["H", 0.3333, 1.0, 0.2385], ["H", 0.1667, 0.1667, 0.2385], ["H", 0.3333, 0.5, 0.2385], ["H", 0.5, 0.8333, 0.2385], ["H", 0.6667, 0.6667, 0.2385], ["H", 0.6667, 0.1667, 0.2385], ["H", 0.8333, 0.5, 0.2385], ["H", 0.0, 0.8333, 0.2385], ["H", 1.0, 0.3333, 0.2385], ["O", 0.0213, 0.8418, 0.6437], ["Ba", 0.1729, 0.5675, 0.8132], ["O", 0.4077, 0.5969, 0.911], ["O", 0.3852, 0.1491, 0.9099], ["O", 0.0367, 0.751, 0.8454], ["O", 0.656, 0.3024, 0.9616], ["O", 0.4746, 0.3923, 0.7125], ["Ba", 0.7686, 0.9105, 0.9425], ["O", 0.6948, 0.8587, 0.8321], ["La", 0.0289, 0.3468, 0.7519], ["O", 0.0011, 0.5222, 0.5927], ["La", 0.2533, 0.2826, 0.8074], ["O", 0.2313, 0.3097, 0.7571], ["O", 0.8187, 0.1459, 0.9616], ["Ba", 0.5928, 0.4692, 0.9363], ["Ba", 0.62, 0.862, 0.6185], ["La", 0.97, 0.3419, 0.6187], ["La", 0.4496, 0.0766, 0.9444], ["O", 0.6515, 0.4831, 0.763], ["O", 0.4767, 0.9474, 0.6363], ["Ba", 0.7028, 0.3509, 0.8039], ["O", 0.0325, 0.2906, 0.7999], ["O", 0.7873, 0.6706, 0.9635], ["Ba", 0.2341, 0.7564, 0.6253], ["La", 0.4526, 0.5149, 0.7508], ["O", 0.4075, 0.3188, 0.6488], ["La", 0.2244, 0.5012, 0.8824], ["La", 0.9073, 0.3588, 0.9368], ["O", 0.7946, 0.9561, 0.8931], ["O", 0.6843, 0.1092, 0.8015], ["O", 0.0297, 0.0372, 0.8267], ["Ba", 0.8548, 0.1818, 0.8612], ["O", 0.5015, 0.7229, 0.975], ["O", 0.8016, 0.3742, 0.8509], ["La", 0.0958, 0.8669, 0.6868], ["O", 0.8281, 0.3765, 0.7307], ["O", 0.9116, 0.0853, 0.7536], ["La", 0.8599, 0.0481, 0.7976], ["O", 0.2804, 0.1133, 0.7852], ["O", 0.125, 0.8456, 0.5903], ["O", 0.3492, 0.1998, 0.9636], ["O", 0.8223, 0.5033, 0.9182], ["O", 0.8001, 0.1387, 0.5935], ["Ba", 0.9792, 0.4742, 0.6864], ["O", 0.1528, 0.3119, 0.5941], ["O", 0.1784, 0.4746, 0.7162], ["O", 0.5214, 0.7267, 0.7287], ["O", 0.2341, 0.8537, 0.9626], ["La", 0.8826, 0.6086, 0.7492], ["La", 0.3739, 0.4622, 0.6205], ["Ba", 0.2929, 0.7718, 0.747], ["La", 0.9993, 0.7364, 0.9396], ["O", 0.0062, 0.9789, 0.9607], ["O", 0.5878, 0.04, 0.8671], ["Ba", 0.5131, 0.2349, 0.8644], ["La", 0.1474, 0.0641, 0.7468], ["La", 0.5256, 0.5894, 0.8335], ["Ba", 0.1645, 0.1857, 0.9312], ["La", 0.8865, 0.5729, 0.8743], ["Ba", 0.1255, 0.0519, 0.6138], ["La", 0.4958, 0.9327, 0.8238], ["La", 0.2945, 0.664, 0.943], ["O", 0.3068, 0.8198, 0.7949], ["O", 0.3716, 0.7182, 0.8556], ["O", 0.8357, 0.8362, 0.5772], ["O", 0.2777, 0.9771, 0.7249], ["O", 0.8179, 0.4077, 0.6419], ["O", 0.1554, 0.4221, 0.6484], ["Ba", 0.379, 0.6824, 0.6852], ["O", 0.9937, 0.8463, 0.7677], ["O", 0.4527, 0.8846, 0.9235], ["O", 0.0002, 0.831, 0.9003], ["O", 0.0552, 0.5647, 0.7684], ["O", 0.3796, 0.677, 0.5944], ["O", 0.1795, 0.3885, 0.9613], ["Ba", 0.2468, 0.8827, 0.8819], ["O", 0.3909, 0.5492, 0.7949], ["O", 0.5703, 0.5192, 0.5912], ["O", 0.1417, 0.6378, 0.9089], ["Ba", 0.5431, 0.2001, 0.6279], ["O", 0.1742, 0.7151, 0.6776], ["La", 0.8867, 0.8692, 0.8608], ["Ba", 0.8656, 0.6387, 0.6146], ["Ba", 0.6357, 0.5202, 0.676], ["O", 0.0166, 0.3147, 0.9013], ["O", 0.3466, 0.016, 0.8385], ["Ba", 0.5563, 0.2459, 0.7357], ["O", 0.5054, 0.3787, 0.8235], ["O", 0.2855, 0.4169, 0.8479], ["O", 0.0524, 0.0461, 0.7017], ["O", 0.532, 0.6467, 0.6503], ["O", 0.7131, 0.6295, 0.8651], ["O", 0.0251, 0.5505, 0.9639], ["Ba", 0.2305, 0.2971, 0.6884], ["Ba", 0.7956, 0.8923, 0.7212], ["O", 0.3639, 0.1673, 0.5925], ["La", 0.1537, 0.9071, 0.8088], ["La", 0.553, 0.8398, 0.887], ["O", 0.8793, 0.695, 0.7068]]}, "structure_after_r2scan": {"lattice_angstrom": [[9.567, 5.524, 0.0], [-9.567, 5.524, 0.0], [0.0, 0.0, 50.524]], "sites_fractional": [["Ga", 0.006, 0.5066, 0.5571], ["Ga", 0.164, 0.8314, 0.5566], ["Ga", 0.9849, 0.9817, 0.5534], ["Ga", 0.1628, 0.3258, 0.5579], ["Ga", 0.339, 0.6632, 0.5593], ["Ga", 0.3374, 0.1624, 0.5565], ["Ga", 0.5059, 0.5001, 0.5573], ["Ga", 0.6861, 0.8353, 0.5532], ["Ga", 0.4999, 0.9999, 0.5503], ["Ga", 0.6637, 0.3386, 0.5498], ["Ga", 0.8299, 0.6836, 0.5524], ["Ga", 0.832, 0.1661, 0.558], ["N", 0.1752, 0.6688, 0.5438], ["N", 0.3325, 0.9946, 0.5418], ["N", 0.162, 0.1554, 0.5447], ["N", 0.3333, 0.4943, 0.5445], ["N", 0.5103, 0.8355, 0.5447], ["N", 0.4962, 0.3321, 0.5414], ["N", 0.6591, 0.6627, 0.5397], ["N", 0.8359, 0.0095, 0.5408], ["N", 0.6671, 0.1709, 0.543], ["N", 0.8338, 0.5084, 0.5443], ["N", 0.0032, 0.8305, 0.5396], ["N", 0.9978, 0.3342, 0.5441], ["Ga", 0.1687, 0.6675, 0.5052], ["Ga", 0.3312, 0.9991, 0.5036], ["Ga", 0.1659, 0.1656, 0.5052], ["Ga", 0.3331, 0.499, 0.5056], ["Ga", 0.5004, 0.8311, 0.5044], ["Ga", 0.4977, 0.3337, 0.5034], ["Ga", 0.6648, 0.6651, 0.5025], ["Ga", 0.8341, 0.002, 0.5031], ["Ga", 0.6683, 0.1671, 0.5033], ["Ga", 0.8359, 0.503, 0.504], ["Ga", 0.0014, 0.8336, 0.5025], ["Ga", 0.0004, 0.3335, 0.5053], ["N", 0.0, 0.5, 0.4913], ["N", 0.1667, 0.8333, 0.4913], ["N", 0.0, 0.0, 0.4913], ["N", 0.1667, 0.3333, 0.4913], ["N", 0.3333, 0.6667, 0.4913], ["N", 0.3333, 0.1667, 0.4913], ["N", 0.5, 0.5, 0.4913], ["N", 0.6667, 0.8333, 0.4913], ["N", 0.5, 0.0, 0.4913], ["N", 0.6667, 0.3333, 0.4913], ["N", 0.8333, 0.6667, 0.4913], ["N", 0.8333, 0.1667, 0.4913], ["Ga", 0.0, 0.5, 0.4525], ["Ga", 0.1667, 0.8333, 0.4525], ["Ga", 0.0, 0.0, 0.4525], ["Ga", 0.1667, 0.3333, 0.4525], ["Ga", 0.3333, 0.6667, 0.4525], ["Ga", 0.3333, 0.1667, 0.4525], ["Ga", 0.5, 0.5, 0.4525], ["Ga", 0.6667, 0.8333, 0.4525], ["Ga", 0.5, 0.0, 0.4525], ["Ga", 0.6667, 0.3333, 0.4525], ["Ga", 0.8333, 0.6667, 0.4525], ["Ga", 0.8333, 0.1667, 0.4525], ["N", 0.1667, 0.6667, 0.4399], ["N", 0.3333, 1.0, 0.4399], ["N", 0.1667, 0.1667, 0.4399], ["N", 0.3333, 0.5, 0.4399], ["N", 0.5, 0.8333, 0.4399], ["N", 0.5, 0.3333, 0.4399], ["N", 0.6667, 0.6667, 0.4399], ["N", 0.8333, 1.0, 0.4399], ["N", 0.6667, 0.1667, 0.4399], ["N", 0.8333, 0.5, 0.4399], ["N", 0.0, 0.8333, 0.4399], ["N", 1.0, 0.3333, 0.4399], ["Ga", 0.1667, 0.6667, 0.4011], ["Ga", 0.3333, 1.0, 0.4011], ["Ga", 0.1667, 0.1667, 0.4011], ["Ga", 0.3333, 0.5, 0.4011], ["Ga", 0.5, 0.8333, 0.4011], ["Ga", 0.5, 0.3333, 0.4011], ["Ga", 0.6667, 0.6667, 0.4011], ["Ga", 0.8333, 1.0, 0.4011], ["Ga", 0.6667, 0.1667, 0.4011], ["Ga", 0.8333, 0.5, 0.4011], ["Ga", 0.0, 0.8333, 0.4011], ["Ga", 1.0, 0.3333, 0.4011], ["N", 0.0, 0.5, 0.3885], ["N", 0.1667, 0.8333, 0.3885], ["N", 0.0, 0.0, 0.3885], ["N", 0.1667, 0.3333, 0.3885], ["N", 0.3333, 0.6667, 0.3885], ["N", 0.3333, 0.1667, 0.3885], ["N", 0.5, 0.5, 0.3885], ["N", 0.6667, 0.8333, 0.3885], ["N", 0.5, 0.0, 0.3885], ["N", 0.6667, 0.3333, 0.3885], ["N", 0.8333, 0.6667, 0.3885], ["N", 0.8333, 0.1667, 0.3885], ["Ga", 0.0, 0.5, 0.3497], ["Ga", 0.1667, 0.8333, 0.3497], ["Ga", 0.0, 0.0, 0.3497], ["Ga", 0.1667, 0.3333, 0.3497], ["Ga", 0.3333, 0.6667, 0.3497], ["Ga", 0.3333, 0.1667, 0.3497], ["Ga", 0.5, 0.5, 0.3497], ["Ga", 0.6667, 0.8333, 0.3497], ["Ga", 0.5, 0.0, 0.3497], ["Ga", 0.6667, 0.3333, 0.3497], ["Ga", 0.8333, 0.6667, 0.3497], ["Ga", 0.8333, 0.1667, 0.3497], ["N", 0.1667, 0.6667, 0.337], ["N", 0.3333, 1.0, 0.337], ["N", 0.1667, 0.1667, 0.337], ["N", 0.3333, 0.5, 0.337], ["N", 0.5, 0.8333, 0.337], ["N", 0.5, 0.3333, 0.337], ["N", 0.6667, 0.6667, 0.337], ["N", 0.8333, 1.0, 0.337], ["N", 0.6667, 0.1667, 0.337], ["N", 0.8333, 0.5, 0.337], ["N", 0.0, 0.8333, 0.337], ["N", 1.0, 0.3333, 0.337], ["H", 0.3333, 1.0, 0.3169], ["H", 0.1667, 0.1667, 0.3169], ["H", 0.3333, 0.5, 0.3169], ["H", 0.5, 0.8333, 0.3169], ["H", 0.6667, 0.6667, 0.3169], ["H", 0.6667, 0.1667, 0.3169], ["H", 0.8333, 0.5, 0.3169], ["H", 0.0, 0.8333, 0.3169], ["H", 1.0, 0.3333, 0.3169], ["Ga", 0.0018, 0.5029, 0.9992], ["Ga", 0.1755, 0.8351, 0.9978], ["Ga", 0.9997, 0.9928, 0.9965], ["Ga", 0.1632, 0.3376, 0.9974], ["Ga", 0.3483, 0.6647, 0.0045], ["Ga", 0.3318, 0.1796, 0.9983], ["Ga", 0.4995, 0.5175, 0.003], ["Ga", 0.6519, 0.8165, 0.003], ["Ga", 0.5013, 0.007, 0.0085], ["Ga", 0.6645, 0.3314, 0.997], ["Ga", 0.8273, 0.6632, 0.9995], ["Ga", 0.8314, 0.161, 0.9977], ["N", 0.1769, 0.6687, 0.012], ["N", 0.3339, 0.009, 0.0124], ["N", 0.1594, 0.1664, 0.0112], ["N", 0.326, 0.4918, 0.0156], ["N", 0.5007, 0.8411, 0.0155], ["N", 0.5029, 0.3445, 0.0112], ["N", 0.671, 0.667, 0.0162], ["N", 0.8272, 0.9896, 0.0107], ["N", 0.6706, 0.1706, 0.0131], ["N", 0.831, 0.4975, 0.0118], ["N", 0.0039, 0.8283, 0.0112], ["N", 0.9948, 0.3312, 0.0118], ["Ga", 0.1668, 0.6667, 0.0509], ["Ga", 0.3301, 0.001, 0.0517], ["Ga", 0.1649, 0.167, 0.0499], ["Ga", 0.3314, 0.4969, 0.053], ["Ga", 0.5005, 0.8335, 0.0538], ["Ga", 0.501, 0.3348, 0.0504], ["Ga", 0.668, 0.6662, 0.0533], ["Ga", 0.8339, 0.9994, 0.0501], ["Ga", 0.6709, 0.1706, 0.0518], ["Ga", 0.8326, 0.4996, 0.0503], ["Ga", 0.0, 0.8328, 0.05], ["Ga", 0.0, 0.3334, 0.0502], ["N", 0.0, 0.5, 0.0641], ["N", 0.1667, 0.8333, 0.0641], ["N", 0.0, 0.0, 0.0641], ["N", 0.1667, 0.3333, 0.0641], ["N", 0.3333, 0.6667, 0.0641], ["N", 0.3333, 0.1667, 0.0641], ["N", 0.5, 0.5, 0.0641], ["N", 0.6667, 0.8333, 0.0641], ["N", 0.5, 0.0, 0.0641], ["N", 0.6667, 0.3333, 0.0641], ["N", 0.8333, 0.6667, 0.0641], ["N", 0.8333, 0.1667, 0.0641], ["Ga", 0.0, 0.5, 0.1028], ["Ga", 0.1667, 0.8333, 0.1028], ["Ga", 0.0, 0.0, 0.1028], ["Ga", 0.1667, 0.3333, 0.1028], ["Ga", 0.3333, 0.6667, 0.1028], ["Ga", 0.3333, 0.1667, 0.1028], ["Ga", 0.5, 0.5, 0.1028], ["Ga", 0.6667, 0.8333, 0.1028], ["Ga", 0.5, 0.0, 0.1028], ["Ga", 0.6667, 0.3333, 0.1028], ["Ga", 0.8333, 0.6667, 0.1028], ["Ga", 0.8333, 0.1667, 0.1028], ["N", 0.1667, 0.6667, 0.1155], ["N", 0.3333, 1.0, 0.1155], ["N", 0.1667, 0.1667, 0.1155], ["N", 0.3333, 0.5, 0.1155], ["N", 0.5, 0.8333, 0.1155], ["N", 0.5, 0.3333, 0.1155], ["N", 0.6667, 0.6667, 0.1155], ["N", 0.8333, 1.0, 0.1155], ["N", 0.6667, 0.1667, 0.1155], ["N", 0.8333, 0.5, 0.1155], ["N", 0.0, 0.8333, 0.1155], ["N", 1.0, 0.3333, 0.1155], ["Ga", 0.1667, 0.6667, 0.1542], ["Ga", 0.3333, 1.0, 0.1542], ["Ga", 0.1667, 0.1667, 0.1542], ["Ga", 0.3333, 0.5, 0.1542], ["Ga", 0.5, 0.8333, 0.1542], ["Ga", 0.5, 0.3333, 0.1542], ["Ga", 0.6667, 0.6667, 0.1542], ["Ga", 0.8333, 1.0, 0.1542], ["Ga", 0.6667, 0.1667, 0.1542], ["Ga", 0.8333, 0.5, 0.1542], ["Ga", 0.0, 0.8333, 0.1542], ["Ga", 1.0, 0.3333, 0.1542], ["N", 0.0, 0.5, 0.1669], ["N", 0.1667, 0.8333, 0.1669], ["N", 0.0, 0.0, 0.1669], ["N", 0.1667, 0.3333, 0.1669], ["N", 0.3333, 0.6667, 0.1669], ["N", 0.3333, 0.1667, 0.1669], ["N", 0.5, 0.5, 0.1669], ["N", 0.6667, 0.8333, 0.1669], ["N", 0.5, 0.0, 0.1669], ["N", 0.6667, 0.3333, 0.1669], ["N", 0.8333, 0.6667, 0.1669], ["N", 0.8333, 0.1667, 0.1669], ["Ga", 0.0, 0.5, 0.2056], ["Ga", 0.1667, 0.8333, 0.2056], ["Ga", 0.0, 0.0, 0.2056], ["Ga", 0.1667, 0.3333, 0.2056], ["Ga", 0.3333, 0.6667, 0.2056], ["Ga", 0.3333, 0.1667, 0.2056], ["Ga", 0.5, 0.5, 0.2056], ["Ga", 0.6667, 0.8333, 0.2056], ["Ga", 0.5, 0.0, 0.2056], ["Ga", 0.6667, 0.3333, 0.2056], ["Ga", 0.8333, 0.6667, 0.2056], ["Ga", 0.8333, 0.1667, 0.2056], ["N", 0.1667, 0.6667, 0.2183], ["N", 0.3333, 1.0, 0.2183], ["N", 0.1667, 0.1667, 0.2183], ["N", 0.3333, 0.5, 0.2183], ["N", 0.5, 0.8333, 0.2183], ["N", 0.5, 0.3333, 0.2183], ["N", 0.6667, 0.6667, 0.2183], ["N", 0.8333, 1.0, 0.2183], ["N", 0.6667, 0.1667, 0.2183], ["N", 0.8333, 0.5, 0.2183], ["N", 0.0, 0.8333, 0.2183], ["N", 1.0, 0.3333, 0.2183], ["H", 0.3333, 1.0, 0.2385], ["H", 0.1667, 0.1667, 0.2385], ["H", 0.3333, 0.5, 0.2385], ["H", 0.5, 0.8333, 0.2385], ["H", 0.6667, 0.6667, 0.2385], ["H", 0.6667, 0.1667, 0.2385], ["H", 0.8333, 0.5, 0.2385], ["H", 0.0, 0.8333, 0.2385], ["H", 1.0, 0.3333, 0.2385], ["O", 0.034, 0.8439, 0.6436], ["Ba", 0.1273, 0.5411, 0.8115], ["O", 0.3618, 0.5668, 0.9106], ["O", 0.331, 0.1078, 0.9094], ["O", 0.9841, 0.7286, 0.8446], ["O", 0.6406, 0.2874, 0.9618], ["O", 0.4338, 0.3769, 0.7111], ["Ba", 0.7538, 0.9051, 0.941], ["O", 0.6522, 0.8483, 0.8343], ["La", 0.9885, 0.3192, 0.7501], ["O", 0.0003, 0.5199, 0.5926], ["La", 0.2072, 0.2565, 0.8072], ["O", 0.1918, 0.2881, 0.7572], ["O", 0.818, 0.1427, 0.9621], ["Ba", 0.5697, 0.4601, 0.9383], ["Ba", 0.6144, 0.8531, 0.6197], ["La", 0.968, 0.3382, 0.6187], ["La", 0.4231, 0.0558, 0.9424], ["O", 0.6121, 0.46, 0.7618], ["O", 0.4747, 0.9471, 0.6344], ["Ba", 0.6507, 0.3296, 0.8038], ["O", 0.9857, 0.2696, 0.7989], ["O", 0.7747, 0.6573, 0.9649], ["Ba", 0.23, 0.7531, 0.6275], ["La", 0.4149, 0.4927, 0.7519], ["O", 0.3741, 0.2875, 0.6459], ["La", 0.1794, 0.4831, 0.8815], ["La", 0.8732, 0.3471, 0.9363], ["O", 0.7577, 0.943, 0.8928], ["O", 0.642, 0.0945, 0.8052], ["O", 0.9852, 0.0136, 0.8246], ["Ba", 0.7953, 0.1596, 0.8613], ["O", 0.4994, 0.6698, 0.9784], ["O", 0.7342, 0.3469, 0.8522], ["La", 0.0693, 0.8474, 0.6885], ["O", 0.7852, 0.3475, 0.7289], ["O", 0.8693, 0.0575, 0.7537], ["La", 0.8151, 0.0342, 0.7981], ["O", 0.2359, 0.0879, 0.7844], ["O", 0.1261, 0.844, 0.5905], ["O", 0.3415, 0.1972, 0.9629], ["O", 0.7912, 0.4916, 0.9186], ["O", 0.7964, 0.1365, 0.5931], ["Ba", 0.9461, 0.4599, 0.6866], ["O", 0.1492, 0.3034, 0.5935], ["O", 0.1326, 0.4323, 0.7127], ["O", 0.4782, 0.7057, 0.7307], ["O", 0.219, 0.8459, 0.9624], ["La", 0.8441, 0.5752, 0.7476], ["La", 0.366, 0.4585, 0.6206], ["Ba", 0.2596, 0.7617, 0.7467], ["La", 0.9806, 0.7255, 0.9387], ["O", 0.9958, 0.9721, 0.9608], ["O", 0.5271, 0.0102, 0.8704], ["Ba", 0.4568, 0.2122, 0.8638], ["La", 0.108, 0.0466, 0.7461], ["La", 0.4746, 0.5681, 0.8342], ["Ba", 0.1509, 0.1827, 0.9319], ["La", 0.8296, 0.5527, 0.8736], ["Ba", 0.1558, 0.0638, 0.6166], ["La", 0.4488, 0.9087, 0.8247], ["La", 0.2709, 0.64, 0.944], ["O", 0.2643, 0.797, 0.7948], ["O", 0.3324, 0.6944, 0.8554], ["O", 0.8325, 0.8335, 0.578], ["O", 0.2549, 0.9812, 0.7226], ["O", 0.8115, 0.3988, 0.6402], ["O", 0.1569, 0.4229, 0.6468], ["Ba", 0.3412, 0.6358, 0.6866], ["O", 0.9644, 0.8168, 0.7627], ["O", 0.463, 0.8669, 0.931], ["O", 0.9542, 0.807, 0.9003], ["O", 0.0232, 0.5405, 0.7651], ["O", 0.3757, 0.6734, 0.5944], ["O", 0.1884, 0.3912, 0.9631], ["Ba", 0.1992, 0.858, 0.8797], ["O", 0.3467, 0.5289, 0.795], ["O", 0.5685, 0.5153, 0.5909], ["O", 0.1238, 0.6334, 0.9111], ["Ba", 0.5472, 0.1975, 0.6278], ["O", 0.1592, 0.7017, 0.6798], ["La", 0.8456, 0.8556, 0.8597], ["Ba", 0.8681, 0.6418, 0.6158], ["Ba", 0.6087, 0.4954, 0.6769], ["O", 0.9702, 0.3015, 0.9005], ["O", 0.2971, 0.9933, 0.8376], ["Ba", 0.5065, 0.2179, 0.7345], ["O", 0.457, 0.3589, 0.823], ["O", 0.238, 0.391, 0.848], ["O", 0.0037, 0.0153, 0.7007], ["O", 0.5204, 0.6332, 0.6503], ["O", 0.6645, 0.6165, 0.866], ["O", 0.0114, 0.5366, 0.9639], ["Ba", 0.1948, 0.2649, 0.6872], ["Ba", 0.7572, 0.859, 0.7232], ["O", 0.3834, 0.1599, 0.5901], ["La", 0.1081, 0.8809, 0.8071], ["La", 0.5163, 0.8163, 0.8879], ["O", 0.8498, 0.6551, 0.7035]]}, "definitions": "The barrier for holes is the channel's valence edge less the insulator's, and that for electrons is the insulator's conduction edge less the channel's. By our own rule, the glass's valence edge passes over one filled level for every 20 anions, which in oxides usually puts it 0.2 to 0.7 eV under the highest, and with nitrogen can put it further. Its conduction edge passes over up to as many empty levels that are spread over fewer than ten atoms.", "run_times": ["r²SCAN and HSE06 on the channel's crystal (4 atoms): 11 s on 16 vCPUs (Intel Xeon).", "melt, quench and vibrations of the glass with PET-MAD, 6 runs (90 atoms): 2,168 to 2,321 s each on 4 vCPUs (AMD EPYC).", "r²SCAN relaxation of the glass in the DFT code, 6 runs (90 atoms): 273 to 904 s each on 16 vCPUs (AMD EPYC, Intel Xeon).", "levels of the glass in the DFT code, once with HSE06 and twice with dielectric-dependent PBE0, 6 runs (90 atoms): 292 to 607 s each on 16 vCPUs (AMD EPYC, Intel Xeon).", "melt and quench of the insulator on the channel with PET-MAD, 10 runs (267 atoms): 807 to 1,455 s each on 16 vCPUs (AMD EPYC).", "r²SCAN relaxation of the stack in the DFT code, 10 runs (357 atoms): 957 to 1,558 s each on 16 vCPUs (Intel Xeon)."]}